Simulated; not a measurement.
{"step": "Si–Si + H₂O → Si–OH + H–Si", "site": "a vacancy of O", "place": "5.9 Å into the amorphous SiO₂ from interface 1, amorphous La₂O₃ under amorphous SiO₂", "stack": "amorphous La₂O₃ on amorphous SiO₂", "series": ["the reactions of one O vacancy (at O179, a vacancy of O) in a stack of amorphous La₂O₃ on amorphous SiO₂, by the reagent", "the step Si–Si + H₂O → Si–OH + H–Si, at the O vacancy of amorphous SiO₂ in a stack of amorphous La₂O₃ on amorphous SiO₂, by its depth at interface 1, amorphous La₂O₃ under amorphous SiO₂"], "model": "The clean cell has 195 atoms and is 11.0 × 11.0 Å in the plane. It repeats 13 Å of amorphous La₂O₃ and 13 Å of amorphous SiO₂, with no vacuum. The periodic stack has 13 Å of amorphous La₂O₃ and 13 Å of amorphous SiO₂, with two abrupt interfaces and no hydrogen. Both glasses were melted and quenched together, with walls to keep their cations from mixing, on the learned potential NEP89, and then annealed on the learned potential PET-MAD, while a restraint kept the layers from polarising along the normal. This one was chosen from 8 that r²SCAN relaxed, by their energies, gaps, built-in fields and odd coordinations. r²SCAN aged it by keeping whichever of 280 local disturbances lowered it, and relaxed its atoms and its period at a fixed area. It is one model of many possible local structures.", "method": "Plane-wave PAW DFT in our DFT code, with waves that fade out about a cutoff of 510 eV and end at 561, the one k-point (¼, ¼, ¼) and 0.01 eV of Gaussian smearing. A model of springs sketched routes for this step, with its possible partners and the sides from which they meet. A learned potential followed those, and proposed 4 routes. The meta-GGA r²SCAN took a single point at each one's top, and relaxed the ends of each, with all atoms free in a fixed lattice. It ran a climbing-image nudged elastic band of five inner images on 2 of them, and the one with about the lowest top is given, with a preference for the named bonds and for low ends. The screened hybrid HSE06 then relaxed that route's ends and band again. The values in the double range-separated hybrid HISS are single points on HSE06's structures. The values in r²SCAN+rVV10 and the GGA RPBE are single points on r²SCAN's structures. The periodic images of each stage's fitted dipole are removed by this study's own model of layered dielectrics. Every functional's start, top and end were solved with a search for lower electronic states. This is one step at one site of one model, and another mechanism can be lower. The energies have no vibrations, tunnelling or temperature.", "known_errors": "Against 10 measured activation energies of H₂'s reaction with dangling bonds and of the H's loss, with zero-point terms, HSE06 was 0.35 eV off on average (16% of their size). That missed our marks, but beat predicting no change between like cases. The others' mean misses were: HISS 0.36 eV (17%), r²SCAN 0.39 eV (18%). At the Si and Ge of a channel, its barriers counted from H₂ in the gas were on average 0.33 eV too low (21%), and its energies to free an H atom 0.48 eV too high (18%). Some of the measured barriers count from H₂ dissolved in the oxide, which could move that first error by 0.1 eV (6%) either way. Those are all in Si, SiGe, SiC or SiO₂, and no other material's, passivant's or step's energy was checked. In 162 cases drawn at random, a wider search from another seed found a top over 0.1 eV lower in r²SCAN for 11, by up to 1.05 eV (65% of its barrier). In 124 cases, VASP's r²SCAN barrier on the same structures differed by 0.01 eV on average (0.9%). A site alone was relaxed once from the clean stack's structure, with no search for lower forms. ", "notes": ["The two paths differ in whether La9–O143 changes, so some of the functionals' spread may come from that."], "conventions": "The reaction energy is the end's less the start's. Each is this route's own local minimum, with the reactants or the products side by side, and their lowest form can lie well under it. Atoms keep their numbers in the clean stack, but for added ones and the site's own H, which follow those, and z runs across the layers. Each near atom is given in one periodic image, so a bond may cross the cell's edge. An IAO charge is an atom's charge in our DFT code's intrinsic atomic orbitals.", "bonds_in_HSE06": {"broken": ["Si97–Si103", "O196–H198"], "formed": ["Si97–O196", "Si103–H198"]}, "barrier_eV": {"HSE06": 1.2, "HISS": 1.32, "r²SCAN": 1.12, "r²SCAN+rVV10": 1.11, "RPBE": 1.23}, "reverse_barrier_eV": {"HSE06": 2.25, "HISS": 2.51, "r²SCAN": 2.37, "r²SCAN+rVV10": 2.35, "RPBE": 2.16}, "reaction_energy_eV": {"HSE06": -1.05, "HISS": -1.19, "r²SCAN": -1.24, "r²SCAN+rVV10": -1.25, "RPBE": -0.94}, "eV over the neutral site alone and H₂O in the gas": {"start": {"HSE06": -0.28, "HISS": -0.31, "r²SCAN": -0.42, "r²SCAN+rVV10": -0.58, "RPBE": -0.07}, "top": {"HSE06": 0.92, "HISS": 1.0, "r²SCAN": 0.7, "r²SCAN+rVV10": 0.52, "RPBE": 1.16}, "end": {"HSE06": -1.33, "HISS": -1.5, "r²SCAN": -1.67, "r²SCAN+rVV10": -1.83, "RPBE": -1.0}}, "agreement_of_the_functionals": {"spread_of_the_barrier": "0.21 eV, or 17% of HSE06's barrier", "all_give_the_reaction_energy_one_sign": true}, "paths": {"HSE06": {"distance_along_it_angstrom": [0.0, 1.08, 2.08, 3.44, 4.42, 5.52, 6.54], "uncorrected_energy_eV": [0.0, 0.09, 0.19, 1.2, -0.66, -1.0, -1.05], "lengths_angstrom": {"Si97–Si103": [2.41, 2.43, 2.48, 2.92, 3.38, 3.68, 3.7], "Si97–O196": [2.44, 2.34, 2.12, 1.82, 1.64, 1.62, 1.62], "Si103–H198": [3.61, 3.19, 2.81, 1.95, 1.44, 1.44, 1.44], "O196–H198": [0.96, 0.96, 0.96, 1.12, 1.91, 2.08, 2.21]}}, "r²SCAN": {"distance_along_it_angstrom": [0.0, 0.99, 2.04, 3.25, 4.35, 5.35, 6.55], "uncorrected_energy_eV": [0.0, 0.08, 0.23, 1.12, -0.84, -1.16, -1.24], "lengths_angstrom": {"La9–O143": [3.71, 3.7, 3.66, 3.56, 3.47, 3.26, 3.14], "Si97–Si103": [2.42, 2.43, 2.51, 2.9, 3.44, 3.68, 3.71], "Si97–O196": [2.49, 2.35, 2.11, 1.84, 1.64, 1.62, 1.62], "Si103–H198": [3.62, 3.2, 2.72, 1.95, 1.44, 1.44, 1.45], "O196–H198": [0.96, 0.96, 0.97, 1.13, 1.97, 2.12, 2.28]}}}, "hydrogen's_vibrations_in_r²SCAN": {"moving_atoms_with_all_others_held": ["H198"], "harmonic_modes_per_cm": {"start": [325, 1138, 3685], "top": ["855i", 1017, 1693], "end": [833, 939, 2389]}, "zero_point_energy_to_add_eV": {"barrier": {"H": -0.151, "D": -0.107}, "reverse_barrier": {"H": -0.09, "D": -0.064}, "reaction_energy": {"H": -0.061, "D": -0.043}}}, "rates": {"about": "Estimates as (kT/h) exp(−barrier/kT), with any zero-point term above, and with no entropy or tunnelling. They are for atoms that already lie as at that end, so the supply of a reactant isn't in them. A barrier under 0.15 eV has none, nor has a path with no top between its ends, or an end that is held or that lies over a dip. The isotope ratio is from the harmonic partition functions of the modes above. An error of 0.1 eV is a factor of 18 at 125 °C, and of 6 at 400 °C.", "forward at 125 °C": {"log10_per_second": {"HSE06": -0.4, "HISS": -1.9, "r²SCAN": 0.7, "r²SCAN+rVV10": 0.8, "RPBE": -0.7}, "spread_in_decades": 2.7, "rate_over_that_with_D_for_every_moving_H": 4.3}, "forward at 400 °C": {"log10_per_second": {"HSE06": 5.3, "HISS": 4.4, "r²SCAN": 5.9, "r²SCAN+rVV10": 6.0, "RPBE": 5.1}, "spread_in_decades": 1.6, "rate_over_that_with_D_for_every_moving_H": 2.6}, "reverse at 125 °C": {"log10_per_second": {"HSE06": -14.4, "HISS": -17.7, "r²SCAN": -15.9, "r²SCAN+rVV10": -15.7, "RPBE": -13.3}, "spread_in_decades": 4.4, "rate_over_that_with_D_for_every_moving_H": 2.3}, "reverse at 400 °C": {"log10_per_second": {"HSE06": -3.0, "HISS": -5.0, "r²SCAN": -3.9, "r²SCAN+rVV10": -3.8, "RPBE": -2.4}, "spread_in_decades": 2.6, "rate_over_that_with_D_for_every_moving_H": 1.8}}, "electrons_in_HSE06": {"gap of amorphous La₂O₃, eV": 4.72, "start": {"iao_charges": {"O196": -0.75, "H197": 0.42, "H198": 0.41, "Si97": 1.39, "Si103": 1.37}, "localised orbitals over the valence edge of amorphous La₂O₃": [{"eV": -0.64, "spin": "both", "filling": 1.0, "largest_shares": {"Si103": 0.19, "Si97": 0.17, "O163": 0.08, "O135": 0.06}}]}, "top": {"iao_charges": {"O196": -0.72, "H197": 0.43, "H198": 0.23, "Si97": 1.69, "Si103": 1.2}, "localised orbitals over the valence edge of amorphous La₂O₃": [{"eV": 0.46, "spin": "both", "filling": 1.0, "largest_shares": {"Si103": 0.25, "H198": 0.24, "O196": 0.12, "O77": 0.07}}]}, "end": {"iao_charges": {"O196": -0.85, "H197": 0.42, "H198": -0.2, "Si97": 1.84, "Si103": 1.57}, "localised orbitals over the valence edge of amorphous La₂O₃": [{"eV": -1.56, "spin": "both", "filling": 1.0, "largest_shares": {"O196": 0.11, "H198": 0.1, "O77": 0.04, "O135": 0.04}}]}}, "ends_in_HSE06": {"start": [{"atom": "O196", "bonds_angstrom": {"H197": 0.961, "H198": 0.961}, "bond_angles_degrees": [106.1]}, {"atom": "H197", "bonds_angstrom": {"O196": 0.961}}, {"atom": "H198", "bonds_angstrom": {"O196": 0.961}}, {"atom": "Si97", "bonds_angstrom": {"O147": 1.635, "O90": 1.655, "O163": 1.672, "Si103": 2.414}, "bond_angles_degrees": [91.4, 97.4, 106.0, 110.9, 111.8, 131.8]}, {"atom": "Si103", "bonds_angstrom": {"O135": 1.644, "O77": 1.644, "O127": 1.655, "Si97": 2.414}, "bond_angles_degrees": [95.6, 106.9, 107.0, 109.4, 116.3, 120.4]}], "end": [{"atom": "O196", "bonds_angstrom": {"H197": 0.955, "Si97": 1.619}, "bond_angles_degrees": [119.9]}, {"atom": "H197", "bonds_angstrom": {"O196": 0.955}}, {"atom": "H198", "bonds_angstrom": {"Si103": 1.445}}, {"atom": "Si97", "bonds_angstrom": {"O196": 1.619, "O163": 1.623, "O90": 1.624, "O147": 1.627}, "bond_angles_degrees": [100.2, 103.2, 107.2, 107.7, 118.9, 120.7]}, {"atom": "Si103", "bonds_angstrom": {"H198": 1.445, "O135": 1.626, "O77": 1.631, "O127": 1.635}, "bond_angles_degrees": [104.4, 109.8, 110.0, 110.2, 110.7, 111.6]}]}, "near_atoms_in_HSE06_angstrom": {"start": {"H198": [0.06, 1.46, 1.34], "O196": [-0.31, 1.37, 0.46], "H197": [-0.73, 2.21, 0.25], "Si103": [0.37, -1.73, -0.32], "Si97": [-1.71, -0.51, -0.21], "O149": [2.82, 0.14, 0.39], "O77": [1.57, -1.24, -1.32], "O127": [1.07, -2.11, 1.13], "O147": [-2.28, -0.45, 1.32], "O90": [-2.31, 0.72, -1.14], "O163": [-2.53, -1.76, -0.96], "O135": [-0.28, -3.09, -0.97], "Si123": [3.07, -0.8, -0.9], "Si109": [3.3, 1.2, 1.5], "O173": [2.19, 1.62, 2.63], "Si116": [-1.9, -3.23, -1.1], "O162": [-1.92, -0.32, -3.48], "Si117": [-2.66, -0.63, 2.86], "Si113": [-2.88, 0.7, -2.67], "O155": [-2.04, 0.57, 3.74], "Si100": [1.81, -3.28, 2.0], "O65": [1.05, 3.9, 2.15], "O165": [-0.26, -2.39, -3.83], "Si110": [-0.74, -0.94, -4.41], "O152": [-2.39, -4.02, 0.22], "O130": [3.98, -2.09, -0.59], "Si105": [2.07, 3.17, 3.18], "O129": [0.74, -4.48, 2.11], "O192": [-1.23, 4.86, 1.19], "O144": [3.11, -3.81, 1.19], "Si95": [-0.02, 5.11, 2.27]}, "top, those over 0.1 Å from the start": {"H198": [0.0, 0.0, 0.0], "O196": [-0.65, 0.89, 0.22], "H197": [-0.57, 1.65, -0.37], "Si103": [0.53, -1.85, -0.27], "Si97": [-1.95, -0.32, -0.18], "O149": [2.72, 0.16, 0.28], "O77": [1.8, -1.6, -1.32], "O127": [1.2, -2.25, 1.19], "O147": [-2.5, -0.48, 1.34], "O90": [-2.71, 0.76, -1.16], "O163": [-2.39, -1.69, -0.97], "Si123": [3.17, -0.89, -0.89], "O173": [2.26, 1.54, 2.65], "Si113": [-3.04, 0.74, -2.75], "Si100": [1.94, -3.41, 2.05], "O65": [1.07, 3.79, 2.12], "O130": [4.24, -1.98, -0.39], "O129": [0.89, -4.62, 2.17], "O192": [-1.15, 4.91, 1.15], "O144": [3.25, -3.88, 1.21], "Si95": [0.04, 5.03, 2.26]}, "end, those over 0.1 Å from the start": {"H198": [0.24, -0.81, -0.69], "O196": [-0.98, 0.56, 0.55], "H197": [-0.45, 1.08, -0.05], "Si103": [0.85, -2.1, -0.5], "Si97": [-2.3, -0.21, 0.01], "O149": [2.8, -0.01, 0.23], "O77": [2.24, -2.03, -1.35], "O127": [1.17, -2.34, 1.09], "O147": [-3.07, -0.48, 1.41], "O90": [-3.0, 0.73, -1.11], "O163": [-2.17, -1.64, -0.75], "O135": [-0.14, -3.26, -1.06], "Si123": [3.42, -1.03, -0.9], "Si109": [3.3, 1.01, 1.39], "O173": [2.27, 1.42, 2.58], "Si116": [-1.76, -3.18, -1.03], "O162": [-1.95, -0.2, -3.34], "Si117": [-2.95, -0.62, 3.02], "Si113": [-3.07, 0.79, -2.73], "O155": [-2.14, 0.56, 3.74], "Si100": [1.95, -3.43, 2.0], "O65": [1.15, 3.71, 2.07], "O165": [-0.3, -2.28, -3.77], "Si110": [-0.81, -0.84, -4.33], "O152": [-2.26, -3.99, 0.27], "O130": [4.6, -1.95, -0.3], "Si105": [2.16, 2.98, 3.11], "O129": [0.98, -4.7, 2.1], "O192": [-1.08, 4.83, 1.12], "O144": [3.3, -3.8, 1.18], "Si95": [0.12, 4.94, 2.22]}}, "other_routes_in_r²SCAN": ["Its top lies 0.05 eV over the given one's."], "run_times": ["r²SCAN relaxation in our DFT code (195 atoms): 94 s on 16 vCPUs (AMD EPYC).", "r²SCAN single point with a search for lower states in our DFT code, 5 runs (194 to 197 atoms): 114 to 177 s each on 16 vCPUs (AMD EPYC, Intel Xeon).", "sketches of the reaction's routes from a model of springs: 4 s on 2 vCPUs (AMD EPYC).", "searches for saddles and their ends with a learned potential, and not DFT (197 atoms): 71 s on one shared H100.", "r²SCAN single point in our DFT code, 4 runs (197 atoms): 42 to 86 s each on 16 vCPUs (AMD EPYC, Intel Xeon).", "r²SCAN relaxation of a reaction's end in our DFT code, 9 runs (194 to 197 atoms): 100 to 657 s each on 16 vCPUs (AMD EPYC, Intel Xeon, Intel Xeon 6975P-C).", "r²SCAN elastic band in our DFT code, 2 runs (197 atoms): 2,510 to 4,951 s each on 16 vCPUs (Intel Xeon).", "HSE06 relaxation in our DFT code (195 atoms): 438 s on 16 vCPUs (AMD EPYC).", "HSE06 single point with a search for lower states in our DFT code (195 atoms): 28 s on one H200.", "HSE06 relaxation of a reaction's end in our DFT code, 2 runs (194 to 197 atoms): 418 to 588 s each on 16 vCPUs (AMD EPYC, AMD EPYC 9755).", "HSE06 relaxation of a reaction's end in our DFT code (197 atoms): 24 s on one H100.", "HSE06 elastic band in our DFT code (197 atoms): 5,823 s on 32 vCPUs (Intel Xeon).", "HSE06 single point with a search for lower states in our DFT code, 4 runs (194 to 197 atoms): 517 to 939 s each on 32 vCPUs (AMD EPYC, Intel Xeon).", "HISS single point with a search for lower states in our DFT code, 4 runs (194 to 197 atoms): 692 to 770 s each on 32 vCPUs (AMD EPYC, Intel Xeon).", "HISS single point with a search for lower states in our DFT code (195 atoms): 43 s on one H200.", "RPBE single point with a search for lower states in our DFT code, 5 runs (194 to 197 atoms): 102 to 265 s each on 16 vCPUs (AMD EPYC, Intel Xeon, Intel Xeon 6975P-C).", "r²SCAN+rVV10 single point with a search for lower states in our DFT code, 5 runs (194 to 197 atoms): 136 to 332 s each on 16 vCPUs (AMD EPYC, AMD EPYC 9755, Intel Xeon).", "r²SCAN displacements of hydrogen in our DFT code, 3 runs (197 atoms): 198 to 212 s each on 16 vCPUs (AMD EPYC, Intel Xeon)."]}